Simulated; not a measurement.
{"formula": "BaMn2As2", "space_group": "I4/mmm", "property": "relaxed structure and ground state", "method": {"name": "BEEF-vdW", "program": "VASP 6.6.1", "in_general": "The crystal is relaxed with density functional theory in VASP, a plane-wave PAW code, using BEEF-vdW, a nonlocal van der Waals functional that was trained on molecules, solids and surfaces, with spin. DFT starts from a learned potential's guess (PET-MAD or PET-OMat) where that lies near the starting structure, and from the starting structure too where the guess goes far. A few collinear magnetic orders are tried wherever a moment survives, and the relaxation keeps the starting symmetry unless such an order lowers it. All this is at 0 K, for perfectly ordered crystals, without zero-point energy, spin–orbit coupling or a Hubbard U. VASP gives the energies, forces and stresses, and our own optimiser moves the atoms and the cell, with the stress corrected for the finite cutoff."}, "structure": {"cell": {"a": 4.158, "c": 13.498}, "sites": [["Ba", "2a", 0, 0, 0], ["Mn", "4d", 0, 0.5, 0.25], ["As", "4e", 0, 0, 0.3592]], "relaxed_in": "BEEF-vdW", "starting_structure": "a calculated one from the Materials Project", "before_relaxation": {"space_group": "I4/mmm", "cell": {"a": 4.264, "c": 13.381}, "sites": [["Ba", "2a", 0, 0, 0], ["Mn", "4d", 0, 0.5, 0.25], ["As", "4e", 0, 0, 0.3619]]}}, "values": {"volume_Å3_per_atom": 23.33, "density_g_per_cm3": 5.65, "formation_energy_eV_per_atom": -0.74, "band_gap_eV": 0.34, "least_direct_gap_eV": 0.49, "magnetic_order": "antiferromagnetic", "net_spin_moment_μB_per_formula_unit": 0.0, "largest_atomic_spin_moment_μB": 3.65}, "notes_on_the_results": {"notes": ["Relaxed BaMn₂As₂: space group I4/mmm, 5 atoms in the primitive cell, 23.33 Å³ per atom, 5.65 g/cm³", "Neighbours: Ba has 8 As at 3.50 Å [BaAs₈ cube]. Mn has 4 As at 2.55 Å and 4 Mn at 2.94 Å [MnAs₄ tetrahedron]. As has 4 Mn at 2.55 Å and 4 Ba at 3.50 Å. The shortest Ba–Mn distance is 3.96 Å.", "DFT ends in this structure both from the starting structure and from a learned potential's guess.", "Formation energy: −0.740 eV per atom, from bcc Ba (space group Im-3m), α-Mn (space group I-43m, taken as ferrimagnetic, unlike the real metal) and grey As (space group R-3m).", "Magnetism: antiferromagnetic, with no net moment. Spins are opposed in all of the Mn–Mn pairs at 2.94 Å and in none at 4.16 Å. The spins form alternating (101) layers, 2.0 Å apart. The moments within atomic spheres, whose radii are about 0.4 of each atom's shortest bond and so grow with it, are Mn ±3.65 μB.", "This is the lowest state found from 23 collinear starts. On one structure close to the final one, rougher runs with fewer k-points give the states these energies in meV per Mn, by the share of Mn–Mn pairs that are opposed: this order (all at 2.94 Å and all at 6.75 Å), −427; all at 2.94 Å and none at 6.75 Å, −413; half at 2.94 Å and none at 6.75 Å, −293; half at 2.94 Å and half at 6.75 Å, −226; parallel, 0. With each relaxed and with the full k-points, this state lies 408 meV per Mn below parallel spins. The list leaves out further states, from +0.2 up. In the list, the states at −293, −226 and 0 are metals.", "Band gap (BEEF-vdW): 0.34 eV, indirect, from Γ to a point near k = (0, 0, 0.63). At their nearest, the two edges' k-points lie 0.29 Å⁻¹ apart. The least direct gap is 0.49 eV, at a point near k = (0, 0, 0.63). Here k is in the reciprocal axes of the conventional cell."]}, "run_times": {"this_calculation": ["VASP, BEEF-vdW single point, 50 runs: from 34 s (5 atoms, 36 k-points, spin-polarised, light settings) to 5.2 min (10 atoms, 144 k-points, spin-polarised, light settings) on 16 vCPUs, summing to 1.8 h.", "VASP, BEEF-vdW single point, 5 runs (20 atoms, spin-polarised): from 3.9 min (64 k-points, light settings) to 9.4 min (64 k-points) on 32 vCPUs, summing to 37 min.", "The learned potential PET-OMat, finite-difference Hessian to precondition DFT's relaxation, 15 runs: from 6 s to 17 s (both of those: 5 atoms) on 4 vCPUs (Intel Xeon), summing to 2.7 min.", "VASP, BEEF-vdW relaxation, 11 runs (spin-polarised): from 2.7 min (5 atoms, 200 k-points, 2 steps) to 28 min (10 atoms, 120 k-points, 6 steps) on 16 vCPUs, summing to 97 min.", "VASP, BEEF-vdW relaxation, 4 runs (20 atoms, spin-polarised): from 9.3 min (24 k-points, 3 steps) to 45 min (64 k-points, 6 steps) on 32 vCPUs, summing to 96 min.", "VASP, BEEF-vdW single point with band energies (5 atoms, 256 k-points, bands at 122 k-points, spin-polarised): 4.0 min on 16 vCPUs (AMD EPYC).", "Together these used 127 vCPU-hours."]}}